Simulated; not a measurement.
{"formula": "Ca3PdAu8", "space_group": "R3m", "property": "optical response and colour of a metal", "method": {"name": "r²SCAN", "program": "dft", "known_error": "In our tests on 21 metals, its reflectance near 633 nm missed the measured one by 4 percentage points in the median, but by 19 to 28 in copper, TiN and AuAl₂, and in an earlier test by 38 in VN."}, "notes": ["The spectrum is that of independent particles, without local fields or spin–orbit coupling. The free electrons' damping isn't calculated, but taken as 0.1 eV. The transitions between bands are smeared by 0.1 eV, and their lifetimes, which would smooth peaks and dips, are left out.", "A reflectance is a flat surface's at normal incidence, and the colour is that of its mirror reflection in daylight. They and ε are means over polarisations. The film is free-standing and has that mean ε, and the sunlight is AM1.5G. The sphere is far smaller than the wavelength, and a value for a range is a mean over photon energy. The dip is the lowest clear local minimum from 390 to 750 nm, and its place is only rough.", "r²SCAN puts the filled d bands of Au too high, so any transitions from them begin too low, in a true metal by some tenths of an eV.", "The lowest plasmon is taken as the first energy at which ε₁ rises through zero with an ε₂ under 2, or under 5 if that zero is sharp."], "structure": {"cell": {"a": 5.551, "c": 27.39}, "sites": [["Ca", "3a", 0, 0, 0], ["Ca", "3a", 0, 0, 0.1306], ["Ca", "3a", 0, 0, 0.5224], ["Pd", "3a", 0, 0, 0.6412], ["Au", "3a", 0, 0, 0.32], ["Au", "3a", 0, 0, 0.82], ["Au", "9b", 0.1665, 0.8335, 0.4033], ["Au", "9b", 0.1679, 0.8321, 0.9037]], "relaxed_in": "r²SCAN", "starting_structure": "a calculated one from the Alexandria database"}, "values": {"unscreened_plasma_energy_of_free_electrons_eV": 4.81, "polarisation_of_plasmon_and_onset": "none, as they are those of the mean ε", "lowest_plasmon_eV": null, "interband_onset_eV": null, "reflectance_percent": {"450 nm": 57, "550 nm": 56, "633 nm": 61, "650 nm": 64}, "permittivity_at_633_nm": {"ε1": -7.0, "ε2": 9.9}, "dip_in_reflectance": {"wavelength_nm": 510, "reflectance_percent": 52}, "interband_ε2": {"0.5 eV": 62, "0.75 eV": 46, "1 eV": 42, "1.25 eV": 27, "1.5 eV": 16, "2 eV": 9.9, "3 eV": 6.7, "5 eV": 4.7}, "plasmonic_quality_−ε1/ε2_at_633_nm": 0.71, "colour_CIELAB": {"L*": 79, "a*": 4, "b*": -1, "C*": 5}, "sunlight_absorbed_by_an_opaque_piece_percent": 32, "daylight_through_a_10_nm_film_percent": 37, "width_of_hyperbolic_range_eV": 0.0, "absorption_of_a_small_sphere_in_water_um2_per_um3": {"400 to 700 nm": 26, "700 to 1350 nm": 4.2}, "mean_interband_ε2_from_800_to_2500_nm": 38}, "ground_state": {"method": "r²SCAN", "program": "dft", "energy_above_hull_meV_per_atom": 68, "magnetic_order": "none"}, "notes_on_the_results": {"notes": ["The mean ε₁ first rises through zero at 3.87 eV, but with an ε₂ of 5.1 that is too damped to count as a plasmon. The mean ε has no plasmon up to 24 eV.", "Up to 8 eV, the mean ε₂ of the transitions between bands has a local peak of 5.6 at 4.3 eV. It is already over 1 at 0.3 eV, the lowest energy that is looked at, so no onset is given.", "Between 0.5 and 5 eV, a small sphere of it in water absorbs with its most prominent peak at 3.44 eV, where its cross-section for each volume is 71 μm² per μm³ and ε is −2.5 + 4.7i for the polarisation that absorbs most. The sphere's plasmon needs ε₁ near −3.5 and a small ε₂.", "From 3.83 eV to 4.27 eV, ε₁ is negative for one polarisation and positive for another, and that is the widest of several such stretches. But to count as hyperbolic it has to be larger in size than ε₂ in both, and no such range is 0.05 eV wide. Within that stretch it comes nearest at 3.94 eV, where ε is 0.18 + 5.4i across c and −0.20 + 5.2i along c."]}, "run_times": {"this_property": ["r²SCAN single point with independent-particle optics (12 atoms, 256 k-points, 191 bands, k·p interpolation between the k-points): 4.8 min on 4 vCPUs (Intel Xeon)."]}}